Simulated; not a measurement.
{"fragment": "CCHCHCHCHC", "formula": "C6H4", "face": "Pt(111)", "about": "Part of a network of reactions for the thermal atomic layer deposition of Pt on itself. The slab was cut from the crystal at rev-vdW-DF2's lattice (a = 3.954 Å), and is 6.8 Å thick, with its lowest 50% of atoms held. In rev-vdW-DF2's tests of this slab with Cl, CO and an adatom, a finer k-mesh than the energies' moved an energy of adsorption by up to 0.02 eV (1.5%), a wider cell (where the site was the same) by 0.03 eV (1.7%), and more held layers by 0.04 eV (2.7%), where the percentages are of those energies' mean size.", "method": "Plane-wave PAW DFT. rev-vdW-DF2 made the structures and vibrations, from starts that learned potentials proposed, and r²SCAN+rVV10, optB88-vdW and RPBE are single points on those structures. optB88-vdW is close kin to rev-vdW-DF2, so their agreement shows little, and RPBE has no dispersion, so it binds large fragments too weakly. A star marks what is adsorbed. Each fragment is alone in its cell on a clean face, where a film that grows is crowded and rough. Energies are electronic, with no zero-point energy unless they say so. The slab is Pt76, with its lowest 38 atoms held, in a cell of 1.29 nm² by 25 Å, with a dipole correction. Its k-mesh is 2×2 shifted for structures and 3×3 shifted for energies, which are extrapolated from a Gaussian smearing of 0.2 eV. Each energy had a search for lower electronic states. rev-vdW-DF2's also tested for a magnet, and the other methods have spin only where it found one. Free molecules and solids were relaxed in rev-vdW-DF2 too, in cells and meshes of their own, and each method has one cutoff for them and the slab. Atoms count as bonded within 1.22 times the sum of their covalent radii plus 0.1 Å, and hollows of different stacking aren't told apart. Wavenumbers are with the slab held still, so by the reduced mass the stretch of a bond to one of its atoms is too low, by up to about half where that atom is much the lighter.", "search": "The learned potential PET-MAD relaxed 112 starts, which were made by docking it at random sites. It then tried 96 changes to the lowest. Another learned potential relaxed 144 more starts. DFT relaxed 5 of the proposed structures.", "known_errors": ["Against 9 binding energies of H, O and small molecules on Ru, Rh and Ir, derived from measurements, the mean absolute error was 0.33 eV (29% of the mean size) in rev-vdW-DF2, 0.49 (43%) in r²SCAN+rVV10, 0.33 (29%) in optB88-vdW and 0.29 (25%) in RPBE. In rev-vdW-DF2, all of them were too strong. RPBE's error is mostly that of NH₃ and two alkanes, which it binds too weakly or not at all. In rev-vdW-DF2, 7 differences between them of over 0.2 eV (0.61 on average) were 25% off, and 100% had the right sign. So rev-vdW-DF2 missed our pass mark (0.2 eV and 25%, with differences under 50% off and 85% right in sign). Trends between faces are barely tested. No measured case had a halogen, a precursor or a large ligand, or was on Mo or a compound.", "A random 75 early fragments were searched again, about three times as hard and from another seed. In rev-vdW-DF2 that found a state over 0.1 eV lower (3% of a mean formation energy) in 6 of them, by at most 0.8 eV. The larger ones among them had had about 50 to 65 starts on PET-MAD, where later ones have 112."], "first_starts_that_became_something_else_on_PET-MAD": {"cyclo[CCCHCHCHCH]*": 10, "CHCCHCHCHC*": 3}, "formation_energy_eV": {"reaction": "6 CH4(g) → CCHCHCHCHC* + 10 H2(g)", "rev-vdW-DF2": 6.06, "r²SCAN+rVV10": 6.64, "optB88-vdW": 6.1, "RPBE": 7.84, "range": "1.78 eV, 27% of their mean size (0.58 eV without RPBE)", "signs": "agree"}, "in_rev-vdW-DF2": {"bonded": "C to 3 Pt (×2)", "bonds_to_the_slab_Å": {"C1–Pt(s)": [2.0, 2.03, 2.03], "C10–Pt(s)": [2.0, 2.03, 2.03]}, "own_bonds_Å": {"C1–C2": 1.42, "C2–C4": 1.38, "C4–C6": 1.42, "C6–C8": 1.38, "C8–C10": 1.42}, "bader_charge_e": -0.21, "bader_charges_e": {"C1": -0.23, "C2": 0.01, "C4": 0.02, "C6": 0.02, "C8": 0.01, "C10": -0.23}, "work_function_eV": {"clean": 5.95, "with_it": 5.08}, "d_band_centre_of_the_bonded_atoms_when_clean_eV": -2.18, "largest_move_of_a_slab_atom_Å": 0.22, "wavenumbers_cm-1": "64 117 153 277 302 364 408 419 449 523 562 668 683 784 845 898 922 964 1083 1169 1238 1267 1398 1402 1476 1539 3017 3020 3057 3074", "poses_and_their_eV_above_it_on_the_structures_mesh": [["C to 3 Pt (×2)", 0.0], ["C to 3 Pt (×2); C to 1 Pt (×4)", 0.07], ["C to 3 Pt (×2); C to 1 Pt (×2)", 0.14], ["C to 3 Pt (×2)", 0.14]], "structure_Å": "C1 0.00 0.00 1.28; C2 -0.24 0.07 2.68; H3 -1.14 -0.49 2.99; C4 0.45 0.71 3.69; H5 0.02 0.57 4.68; C6 1.59 1.55 3.69; H7 1.86 1.92 4.68; C8 2.41 2.03 2.68; H9 3.20 2.72 2.99; C10 2.40 1.78 1.28; Pt(s) -0.59 -1.51 0.10; Pt(s) -0.95 1.37 0.12; Pt(s) 1.71 0.20 0.21; Pt(s) 1.36 3.08 0.12; Pt(s) 4.01 1.91 0.10"}, "run_times": ["a search for a fragment's poses with the learned potential PET-MAD (86 atoms): 616 s on 16 vCPUs (AMD EPYC).", "relaxations with a learned potential, and not DFT (86 atoms): 18 s on one shared H100.", "rev-vdW-DF2 relaxation of a slab, 6 runs (76 to 86 atoms): 85 to 557 s each on 16 vCPUs (AMD EPYC, Intel Xeon).", "rev-vdW-DF2 single point on a slab, with a search for lower electronic states, 4 runs (76 to 86 atoms): 26 to 902 s each on 16 vCPUs (AMD EPYC, Intel Xeon).", "r²SCAN+rVV10 single point on a slab, with a search for lower electronic states, 2 runs (76 to 86 atoms): 201 to 729 s each on 16 vCPUs (AMD EPYC, Intel Xeon).", "optB88-vdW single point on a slab, with a search for lower electronic states, 2 runs (76 to 86 atoms): 106 to 172 s each on 16 vCPUs (AMD EPYC).", "RPBE single point on a slab, with a search for lower electronic states, 2 runs (76 to 86 atoms): 65 to 88 s each on 16 vCPUs (AMD EPYC, Intel Xeon).", "rev-vdW-DF2 force constants of an adsorbate by finite differences in the DFT code, 2 runs (86 atoms): 784 to 1,576 s each on 16 vCPUs (AMD EPYC, Intel Xeon)."]}